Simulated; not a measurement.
{"formula": "BaCaCrF7", "space_group": "P2/c", "property": "surface energy and band edges", "of": {"face": "(0 1 0)", "termination": "half a plane of F, with 2 F at 0.48 Å beneath it as cut"}, "method": {"name": "r²SCAN+U (U = 1 eV on Cr) on a slab, with HSE06 for the band edges that are marked so", "program": "dft", "known_error": "Magnets with a gap are untested, and on ten faces of other crystals ionisation energies were on average 0.8 eV too low in r²SCAN and 0.4 eV off in HSE06, and up to 1.7 and 1.1 too low. No slab in those tests had a U."}, "notes": ["The slab was started in the crystal's magnetic order, and no other was tried at the face.", "The band edges are the crystal's own, and leave out the face's states in the gap.", "The moments are sizes, for each element's outermost atoms, however deep those lie. Each is within a sphere whose radius is about 0.4 of its atom's shortest bond, so a change in that bond at the face changes the value by that alone.", "The cut leaves half of one plane on each side, and a face that ends in a whole plane can have very different values.", "The cut breaks 11.7 Ba–F (2.66 to 3.09 Å) and 7.8 Ca–F (2.24 to 2.37 Å) bonds per nm², for the two new faces together.", "With a U, the d or f electrons at a face may have several states, and no other was sought.", "The slab is bare and stoichiometric. A learned potential (PET-OMat) chose its cut and starting positions, from which r²SCAN+U relaxed it, with its middle held. A reconstruction may have been missed.", "The remaining notes are on the crystal's structure and ground state.", "In our tests on five chlorides and bromides, the gap in r²SCAN with a U was up to 1.5 eV too narrow. We have tested no fluoride, whose gap may be several eV too narrow.", "r²SCAN+U can choose the wrong magnetic order, or give one to a crystal that really has none."], "caution": "The crystal's structure or ground state is in some doubt; see the notes after the results.", "values": {"surface_energy_J_per_m2": 0.59, "ionisation_energy_eV": 7.4, "electron_affinity_eV": 3.22, "ionisation_energy_hse06_eV": 8.59, "electron_affinity_hse06_eV": 2.65, "gap_at_face_eV": 3.42, "filled_surface_states_above_valence_top_eV": 0.56, "empty_surface_states_below_conduction_bottom_eV": 0.2, "tensile_surface_stress_averaged_over_directions_N_per_m": 0.5, "outer_atoms_move_out_from_slab_middle_A": {"F": -0.1}, "moment_within_spheres_of_topmost_atoms_μB": {"Cr": 2.36}, "their_moment_within_spheres_in_the_crystal_μB": {"Cr": 2.36}}, "structure": {"cell": {"a": 5.409, "b": 5.429, "c": 19.609, "beta": 103.84}, "sites": [["Ba", "4g", 0.1825, 0.2413, 0.4316], ["Ca", "2e", 0, 0.6746, 0.25], ["Ca", "2f", 0.5, 0.2062, 0.25], ["Cr", "4g", 0.3159, 0.2238, 0.6195], ["F", "4g", 0.0055, 0.2845, 0.9436], ["F", "4g", 0.1487, 0.0235, 0.6774], ["F", "4g", 0.2352, 0.3699, 0.3093], ["F", "4g", 0.2502, 0.4973, 0.675], ["F", "4g", 0.3417, 0.0563, 0.0632], ["F", "4g", 0.3733, 0.1307, 0.8155], ["F", "4g", 0.4683, 0.4091, 0.5605]], "relaxed_in": "r²SCAN+U (U = 1 eV on Cr)", "starting_structure": "a calculated one from the Materials Project", "slab": {"atoms": 120, "thickness_A": 16.3, "surface_cell": {"a": 5.41, "b": 19.05, "gamma": 92.2}}}, "ground_state": {"method": "r²SCAN+U", "program": "dft", "energy_above_hull_meV_per_atom": 2, "magnetic_order": "ferromagnetic", "kind_of_order_is_decided_in_this_method": false}, "notes_on_the_results": {"notes": ["The remaining notes are on the crystal's structure and ground state.", "The magnetic order is undecided, since the lowest states are too close to rank with confidence.", "The gap depends on the order: in r²SCAN+U and on the same k-points, another state, with opposed spins and no net moment, has a gap that is 0.07 eV wider."]}, "run_times": {"this_property": ["The learned potential PET-OMat, first guess at the structure, which DFT may not use (40 atoms): 14 s on 4 vCPUs (AMD EPYC).", "The learned potential PET-OMat, screening and relaxations of candidate slabs, 5 runs: from 17 s (at most 96 atoms) to 21 min (at most 200 atoms, 8 faces) on 16 vCPUs (AMD EPYC), summing to 36 min.", "r²SCAN+U relaxation in a fixed cell, 8 runs (spin-polarised, cell with vacuum): from 32 s (40 atoms, 9 k-points, 5 steps) to 5.5 min (200 atoms, 3 k-points, 6 steps) on 16 vCPUs (AMD EPYC), summing to 22 min.", "r²SCAN+U single point, 15 runs (spin-polarised): from 20 s (40 atoms, 21 k-points) to 3.5 min (200 atoms, 3 k-points, cell with vacuum) on 16 vCPUs (AMD EPYC), summing to 22 min.", "r²SCAN+U single point with band energies, 6 runs (spin-polarised): from 15 s (40 atoms, 12 k-points, bands at 1 k-point) to 14 min (200 atoms, 3 k-points, bands at 11 k-points, cell with vacuum) on 16 vCPUs, summing to 36 min.", "HSE06 single point with band energies (40 atoms, 12 k-points, bands at 3 k-points, spin-polarised): 53 s on 32 vCPUs (AMD EPYC).", "HSE06 single point, 4 runs (spin-polarised, cell with vacuum): from 1.8 min (40 atoms, 9 k-points) to 10 min (120 atoms, 2 k-points) on 16 vCPUs (AMD EPYC), summing to 27 min.", "Together these used 39 vCPU-hours.", "These runs were for 4 cuts of its faces together."]}}